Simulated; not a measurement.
{"formula": "Ba2ScV3O11", "space_group": "P2_1/c", "property": "band gap", "method": {"name": "HSE06, without phonons or spin–orbit coupling, but for the values that name the coupling", "program": "dft"}, "notes": ["HSE06's band edges were sought on its k-mesh, at points where the ground state's bands lie at or near their edges, and where its own levels pointed to a narrower gap. So a place that symmetry doesn't fix is usually taken from those bands, and is only rough.", "Coordinates of k are in the reciprocal axes of the conventional cell."], "caution": "The crystal's structure or ground state is in some doubt; see the notes after the results.", "structure": {"cell": {"a": 12.024, "b": 7.664, "c": 11.356, "beta": 103.1}, "sites": [["Ba", "4e", 0.0559, 0.2435, 0.3897], ["Ba", "4e", 0.2745, 0.7322, 0.9431], ["Sc", "4e", 0.4977, 0.541, 0.7635], ["V", "4e", 0.1868, 0.0134, 0.1699], ["V", "4e", 0.1936, 0.0257, 0.6725], ["V", "4e", 0.4061, 0.2504, 0.9552], ["O", "4e", 0.1119, 0.5656, 0.7652], ["O", "4e", 0.1197, 0.5599, 0.0429], ["O", "4e", 0.123, 0.559, 0.5335], ["O", "4e", 0.1346, 0.5495, 0.2812], ["O", "4e", 0.1674, 0.2551, 0.6624], ["O", "4e", 0.2842, 0.138, 0.4303], ["O", "4e", 0.3237, 0.565, 0.7073], ["O", "4e", 0.3338, 0.5348, 0.1966], ["O", "4e", 0.3796, 0.0426, 0.9732], ["O", "4e", 0.4722, 0.2274, 0.3293], ["O", "4e", 0.5015, 0.1694, 0.5864]], "relaxed_in": "r²SCAN", "starting_structure": "a calculated one from the Materials Project"}, "values": {"band_gap_eV": 4.81, "gap_type": "indirect, but nearly direct", "valence_top_at": "zone-boundary point k = (0.5, 0.5, 0)", "conduction_bottom_at": "near k = (0, 0.36, 0)", "least_direct_gap_eV": 4.83, "least_direct_gap_at": "near k = (0.5, 0.46, −0.01)", "band_gap_with_spin_orbit_eV": 4.81}, "ground_state": {"method": "r²SCAN", "program": "dft", "energy_above_hull_meV_per_atom": 12, "band_gap_eV": 3.58, "magnetic_order": "none"}, "notes_on_the_results": {"notes": ["At their nearest, the two edges' k-points lie 0.29 Å⁻¹ apart.", "Spin–orbit coupling doesn't change the gap in r²SCAN on this structure, and so is taken not to change HSE06's.", "The remaining notes are on the crystal's structure and ground state.", "The crystal's relaxation moved far from the starting structure."], "on_the_method": {"known_error": "In our tests on 35 oxides of early transition metals to which it gave over 4 eV, HSE06's gap was always wider than the measured one, mostly an edge of absorption, by 1.0 eV on average."}}, "run_times": {"this_property": ["HSE06 single point with band energies (68 atoms, 9 k-points, bands at 9 k-points): 2.9 min on 32 vCPUs (Intel Xeon).", "r²SCAN+SOC single point with band energies (68 atoms, 12 k-points, with a search for the band edges over many further k-points): 89 s on 16 vCPUs (AMD EPYC).", "Together these used 1.9 vCPU-hours.", "Of these, the runs added for a study of the band edges with spin–orbit coupling (methods run: r²SCAN+SOC) used 24 vCPU-minutes.", "A calculation may also rest on runs that weren't added for it."]}}